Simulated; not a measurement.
{"formula": "K3PdF6", "space_group": "P2_1/c", "property": "magnetic ground state among collinear orders", "method": {"name": "r²SCAN", "program": "dft", "known_error": "On insulators without a U in our tests, it told rightly whether a magnet has a net moment or is an antiferromagnet in 124 of 135, missed measured ordered moments by 0.4 μB on average, and gave an order to 9 of 22 that really have none. Its competing phases and elements may have used any of our builds. Put on one zero, their energies agreed within 0.13 meV per atom in nine of ten, but about one magnetic run in fifty ended in another state."}, "notes": ["The moments are spins alone, and a site's is that within a sphere whose radius is about 0.4 of its atom's shortest bond.", "A label such as F2 counts that element's sites, in the structure's order."], "caution": "Some of these results are doubtful; see the notes after them.", "structure": {"cell": {"a": 6.11, "b": 6.499, "c": 10.524, "beta": 125.08}, "sites": [["K", "2a", 0, 0, 0], ["K", "4e", 0.2257, 0.0601, 0.7478], ["Pd", "2d", 0.5, 0, 0.5], ["F", "4e", 0.1997, 0.1716, 0.461], ["F", "4e", 0.2476, 0.7275, 0.4271], ["F", "4e", 0.3901, 0.0483, 0.2869]], "relaxed_in": "r²SCAN", "starting_structure": "a calculated one from the Alexandria database"}, "values": {"magnetic_order": "ferromagnetic", "kind_of_order_is_decided_in_this_method": false, "net_moment_μB_per_formula_unit": 1.0, "magnetisation_T": 0.068, "site_moments_μB": {"Pd": 0.61, "F2": 0.12}, "list_of_orders": [{"order": "spins opposed in none of the Pd–Pd pairs at 6.11 Å, half at 6.18 Å and all at 6.50 Å", "energy_meV_per_magnetic_atom": -0.2}, {"order": "spins opposed in all of the Pd–Pd pairs at 6.11 Å, half at 6.18 Å and none at 6.50 Å", "energy_meV_per_magnetic_atom": -0.2}, {"order": "spins opposed in all of the Pd–Pd pairs at 6.11 Å, none at 6.18 Å and none at 6.50 Å", "energy_meV_per_magnetic_atom": -0.2}, {"order": "spins opposed in all of the Pd–Pd pairs at 6.11 Å, all at 6.18 Å and none at 6.50 Å", "energy_meV_per_magnetic_atom": -0.2}, {"order": "parallel spins", "energy_meV_per_magnetic_atom": 0}]}, "ground_state": {"method": "r²SCAN", "program": "dft", "energy_above_hull_meV_per_atom": 8}, "notes_on_the_results": {"notes": ["By their coarse meshes of k-points, the list's energies can be several meV off.", "The lowest orders that were compared lie within 1 meV per magnetic atom of each other, so in this method the crystal would order only below about 10 K, if at all, unless other pairs of spins couple more strongly.", "The magnetic order is undecided, since the lowest states are too close to rank with confidence. One of them has opposed spins and no net moment, and the values are for another.", "No state is clearly lower than this one, of those found from nine collinear starts. The list's distances and energies, per Pd, are from rougher runs with fewer k-points, on the structure relaxed from parallel spins. With the full k-points, and relaxed only where that promised a gain, the best other state lies 0.2 meV per Pd lower. That is so slight that parallel spins are shown by convention. The gap depends on the order: in r²SCAN and on the same k-points, another state, with opposed spins and no net moment, has a gap that is 0.10 eV wider. The list leaves out further states, from 0.0 up.", "Without a U, the gap in r²SCAN of a compound with moments on an open d shell can be several times too narrow."]}}